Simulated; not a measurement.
{"formula": "LaCoP", "space_group": "P6_3/mmc", "property": "magnetocrystalline anisotropy and orbital moments", "method": {"name": "r²SCAN with spin–orbit coupling, in the projected form, by second variation, summed by tetrahedra", "program": "dft", "known_error": "On 20 ferromagnetic metals in our tests, given their measured structures and orders, it had the measured easy direction for 16 and the anisotropy constant within a factor of two for 10, but another order can reverse its sign. r²SCAN has no unique form for spins that can tilt. On 60 random magnets with small cells, in the DFT code but with smearing, older PAW data and coarser k-meshes, the spin–orbit part in its multicollinear form, which we trust less, differed from the projected form's by a median of 21%, and had the other sign for 6. In the projected form, second variation came within 10% of self-consistent runs for 56 of the 58 of those that had both."}, "notes": ["The anisotropy is for 0 K, and includes the dipolar energy. We haven't tested the orbital moments against measurements.", "The remaining notes are on the crystal's structure and ground state.", "r²SCAN puts the magnetic metals Cr, Fe and Co too low in energy beside many of their compounds, so one that has been made can seem unstable, most of all where that element is among its competing phases.", "r²SCAN can give a metal moments that are too large, or that the real one lacks, and can choose the wrong order."], "caution": "Some of these results are doubtful; see the notes after them.", "values": {"anisotropy_constant_MJ_per_m3": 0.33, "anisotropy_energy_meV_per_magnetic_atom": 0.12, "easy_axis": "c", "direction_is_clear_of_the_k_point_error": true, "orbital_moments_μB": {"spins along c": {"La": -0.002, "Co": 0.094}, "spins along a": {"La": -0.013, "Co": 0.086}}}, "structure": {"cell": {"a": 3.941, "c": 8.519}, "sites": [["La", "2a", 0, 0, 0], ["Co", "2c", "1/3", "2/3", 0.25], ["P", "2d", "1/3", "2/3", 0.75]], "relaxed_in": "r²SCAN", "starting_structure": "a calculated one from the Alexandria database"}, "ground_state": {"method": "r²SCAN", "program": "dft", "energy_above_hull_meV_per_atom": 195, "magnetic_order": "antiferromagnetic", "kind_of_order_is_decided_in_this_method": false}, "notes_on_the_results": {"notes": ["In the calculated order, spins are parallel out to 3.94 Å, and opposed in half of the Co–Co pairs at 4.83 Å and in half at 6.23 Å. The real crystal's pattern can be another.", "Spin–orbit coupling is added to the collinear state by second variation. In r²SCAN the spin moments within atomic spheres are La ±0.09 and 0.00; Co ±1.00; P ±0.04 μB.", "The easy axis is c. Spins at right angles to it, along a, cost 0.117 meV per magnetic atom more, so K = 0.329 MJ/m³, to within about 0.110 from the k-points and how they are summed.", "In meV per magnetic atom, the energy along a less that along c is made of +0.047 from spin–orbit coupling in second variation with smearing, +0.079 from removing the smearing and −0.008 from the dipolar fields between the atoms (without a sample's shape). Half the change in each element's spin–orbit energy is La +0.169, Co −0.156, P +0.002. That splits what two elements cause together equally between them, and would add up to the first part if second order were exact. The shares leave out what removing the smearing adds, so they are at best a rough guide to which element causes the anisotropy.", "Orbital moments are means over a site's atoms, projected on orthogonalised (Löwdin) atomic orbitals, in second variation, and positive where parallel to the atom's spin.", "The elements' parts nearly cancel, so second variation may be far off a self-consistent result.", "The dipolar part is summed over the spin density of the run without spin–orbit coupling. It leaves out each atom's field on itself, taking an atom to be all the points that lie nearest to it. With touching spheres as the atoms, it would be −0.010 meV per magnetic atom, in place of −0.008.", "In its projected form, r²SCAN sees the spin density only along the direction that is being tested, so a tilt of the spins away from that direction has no exchange field.", "By the DFT code's own check, second variation's spin–orbit part may be off even in sign, through terms of higher order in the coupling or too coarse a k-mesh.", "The finest k-mesh has 6,075 points. The directions' energies are summed on it by tetrahedra, which have no smearing but converge more slowly with the k-mesh. The density, the spin and orbital moments and the elements' shares have a Gaussian smearing of 0.1 eV. The PAW data and the cutoff, of 561 eV, are the defaults of the DFT code.", "The remaining notes are on the crystal's structure and ground state.", "Learned potentials relaxed some other structures of this formula and put them higher, and DFT didn't calculate them, so one may still be lower.", "The magnetic order is undecided, since the lowest states are too close to rank with confidence."]}, "run_times": {"this_property": ["r²SCAN single point (12 atoms, 225 k-points, spin-polarised): 26 s on 4 vCPUs (Intel Xeon).", "NumPy and SciPy, dipolar sum over the spin density: 6 s on 4 vCPUs (Intel Xeon).", "r²SCAN single point with force-theorem magnetic anisotropy, continued from the converged state, 2 runs (12 atoms, 225 k-points, spin-polarised): 4.5 min (1,800-point k-mesh for the non-self-consistent bands) and 12 min (6,075-point k-mesh for the non-self-consistent bands) on 4 vCPUs (Intel Xeon).", "Together these used 66 vCPU-minutes."]}}